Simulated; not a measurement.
{"formula": "Ca2Pt3AuZn4", "space_group": "P-4m2", "property": "relaxed structure and formation energy", "method": {"name": "r²SCAN", "program": "our DFT code", "known_error": "On alloys and other crystals with few anions or none in our tests, it missed measured formation enthalpies by 0.05 eV per atom and volumes by 1.5% on average. Its competing phases and elements may have used any of our builds. Put on one zero, their energies agreed within 0.13 meV per atom in nine of ten, but about one magnetic run in fifty ended in another state."}, "notes": ["A learned potential took the relaxation's first steps, and DFT finished it. No distortion of lower symmetry was looked for, except any that an order of spins or orbitals brings, so the crystal may be unstable against one.", "The values with spin–orbit coupling rest on a further run, with no atom moved. All the others leave it out. In our tests on six compounds, our DFT code and VASP differed by 0.01 eV per atom on average in the coupling's effect on the formation energy.", "The hull is built from a list of measured and predicted phases of these elements, in the same method. Most of those were relaxed by a learned potential and then loosely by DFT, which in a few left the potential's cell as it was.", "In our tests the cohesive energies of 22 transition metals missed by 0.4 eV per atom on average, and a compound carries its elements' errors in proportion.", "The states at the Fermi level are averaged over about 0.1 eV.", "A label such as Pt1 counts that element's sites, in the structure's order.", "The formation energy is relative to fcc Ca, fcc Pt, fcc Au and hcp Zn.", "Our list of phases has no other structure of this formula, so none was compared."], "structure": {"cell": {"a": 4.087, "c": 11.11}, "sites": [["Ca", "2g", 0, 0.5, 0.2563], ["Pt", "1a", 0, 0, 0], ["Pt", "2g", 0, 0.5, 0.6383], ["Au", "1b", 0.5, 0.5, 0], ["Zn", "1c", 0.5, 0.5, 0.5], ["Zn", "1d", 0, 0, 0.5], ["Zn", "2g", 0, 0.5, 0.8599]], "relaxed_in": "r²SCAN", "before_relaxation": {"source": "a calculated one from the Alexandria database", "space_group": "P-4m2", "cell": {"a": 4.122, "c": 11.272}, "sites": [["Ca", "2g", 0, 0.5, 0.2568], ["Pt", "1a", 0, 0, 0], ["Pt", "2g", 0, 0.5, 0.639], ["Au", "1b", 0.5, 0.5, 0], ["Zn", "1c", 0.5, 0.5, 0.5], ["Zn", "1d", 0, 0, 0.5], ["Zn", "2g", 0, 0.5, 0.8599]]}}, "values": {"formation_energy_eV_per_atom": -0.705, "energy_above_hull_meV_per_atom": 48, "cohesive_energy_eV_per_atom": 3.76, "band_gap_eV": 0.0, "states_at_fermi_level_per_eV_per_atom": 0.33, "unenhanced_sommerfeld_coefficient_mJ_per_K2_per_mol_of_atoms": 0.77, "density_g_per_cm3": 10.05, "volume_Å3_per_atom": 18.56, "magnetic_order": "none", "formation_energy_with_spin_orbit_eV_per_atom": -0.684, "band_gap_with_spin_orbit_eV": 0.0, "states_at_fermi_level_with_spin_orbit_per_eV_per_atom": 0.33, "dimensions_of_bonding": 3, "is_polar": false, "nearest_neighbours_Å": {"Pt–Zn": 2.46, "Au–Zn": 2.57, "Ca–Pt": 3.12}, "neighbours": {"Ca": "6 Pt (4 at 3.12 and 2 at 3.50 Å), 8 Zn (4 at 3.17 and 4 at 3.39 Å) and 2 Au at 3.50 Å", "Pt1": "4 Zn at 2.57 Å, 4 Au at 2.89 Å and 4 Ca at 3.50 Å [distorted cuboctahedron]", "Pt2": "5 Zn (1 at 2.46 and 4 at 2.56 Å) and 4 Ca at 3.12 Å", "Au": "4 Zn at 2.57 Å, 4 Pt at 2.89 Å and 4 Ca at 3.50 Å [distorted cuboctahedron]", "Zn1 and Zn2": "4 Pt at 2.56 Å, 4 Zn at 2.89 Å and 4 Ca at 3.39 Å [distorted cuboctahedron]", "Zn3": "3 Pt (1 at 2.46 and 2 at 2.57 Å), 2 Au at 2.57 Å and 4 Ca at 3.17 Å"}, "lowest_mixture_of_other_formulas": [{"formula": "CaPt2Zn3", "space_group": "P6/mmm", "share_of_atoms": 0.75, "formation_energy_eV_per_atom": -0.729, "structure_is_by_analogy": true}, {"formula": "CaAu2", "space_group": "Imma", "share_of_atoms": 0.15, "formation_energy_eV_per_atom": -0.763, "structure_is_from": "the Materials Project"}, {"formula": "CaPt2Zn", "space_group": "R-3m", "share_of_atoms": 0.1, "formation_energy_eV_per_atom": -0.917, "structure_is_by_analogy": true}], "energy_above_that_mixture_meV_per_atom": 48}, "notes_on_the_results": {"notes": ["No lower state came from starting with parallel spins."]}, "run_times": {"relaxation_and_ground_state": ["The learned potential PET-MAD, first guess at the structure, which DFT may not use (10 atoms): 14 s on 4 vCPUs (AMD EPYC).", "Our DFT code, r²SCAN single point, 5 runs (10 atoms): from 13 s (196 k-points, light settings) to 31 s (432 k-points) on 4 vCPUs (AMD EPYC), summing to 1.8 min.", "Our DFT code, r²SCAN relaxation (10 atoms, 196 k-points, 6 steps): 35 s on 4 vCPUs (AMD EPYC).", "Our DFT code, r²SCAN single point with band energies (10 atoms, 256 k-points, bands at 115 k-points): 14 s on 16 vCPUs (AMD EPYC).", "Our DFT code, r²SCAN single point with density of states (10 atoms, 147 k-points, 1,176-point k-mesh for the density of states): 34 s on 4 vCPUs (AMD EPYC).", "Our DFT code, r²SCAN+SOC single point with density of states (10 atoms, 147 k-points, 1,176-point k-mesh for the density of states): 42 s on 16 vCPUs (AMD EPYC).", "Together these used 28 vCPU-minutes."]}}